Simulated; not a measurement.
{"formula": "Ba2Cu3", "space_group": "R-3m", "property": "plasma frequency and Fermi velocity", "method": {"name": "r²SCAN", "program": "The DFT code and BoltzTraP2 26.3.1", "known_error": "In our tests on 28 metals, its plasma frequencies missed the measured ones by 13% in the median and were mostly too high, most of all in the magnets Fe and FeSn, at 1.7 and 2.6 times the measured."}, "notes": ["BoltzTraP2 interpolated the bands from 438 irreducible k-points. The sums over the Fermi surface are at 300 K, without spin–orbit coupling. The plasma frequency is Drude's, unscreened. All electrons are taken to have one mean free path λ, which isn't calculated. Correlations that make electrons heavier are left out."], "structure": {"cell": {"a": 4.447, "c": 25.15}, "sites": [["Ba", "6c", 0, 0, 0.4146], ["Cu", "3a", 0, 0, 0], ["Cu", "6c", 0, 0, 0.1666]], "relaxed_in": "r²SCAN", "starting_structure": "a calculated one from the Alexandria database"}, "values": {"plasma_frequency_eV": 3.38, "rms_fermi_velocity_1e5_m_per_s": 4.99, "resistivity_times_mean_free_path_1e-16_ohm_m2": 22.4, "lowest_plasma_frequency_eV": 3.29, "highest_plasma_frequency_eV": 3.56, "resistivity_times_mean_free_path_along_best_axis_1e-16_ohm_m2": 20.5, "resistivity_times_mean_free_path_along_worst_axis_1e-16_ohm_m2": 23.5}, "ground_state": {"method": "r²SCAN", "program": "dft", "energy_above_hull_meV_per_atom": 116, "magnetic_order": "none"}, "notes_on_the_results": {"notes": ["The plasma frequency is 3.29 eV in the ab plane and 3.56 along c, with a root mean square of 3.38. On their own k-mesh, these sums have 0.51 states per eV and atom at the Fermi level.", "The resistivity times λ is 23.5 × 10⁻¹⁶ Ω m² in the ab plane and 20.5 along c, with a harmonic mean of 22.4."]}, "run_times": {"this_property": ["r²SCAN single point with band energies, 2 runs (5 atoms, 392 k-points): 12 s (bands at 66 k-points) and 18 s (bands at 169 k-points) on 4 vCPUs (AMD EPYC).", "r²SCAN single point with band energies, 3 runs (5 atoms, 392 k-points): from 8 s (bands at 438 k-points) to 10 s (bands at 320 k-points) on 16 vCPUs (AMD EPYC), summing to 27 s.", "BoltzTraP2, band interpolation and Boltzmann transport, 3 runs (5 atoms, 3 bands): from 6 s (169 irreducible k-points) to 7 s (66 irreducible k-points) on 4 vCPUs (AMD EPYC), summing to 19 s.", "Together these used 10 vCPU-minutes."]}}